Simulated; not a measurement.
{"formula": "Ga2(SeO3)3", "space_group": "P6_3/m", "property": "electric field gradients and quadrupole couplings", "method": {"name": "r²SCAN", "program": "dft", "known_error": "In our tests on 74 crystals, 83 quadrupole couplings of various elements lay typically 10% from the measured ones, and within 25% four times in five, though small ones can be far off."}, "notes": ["The gradients are for atoms at rest. Vzz is the tensor's principal value of largest size. A coupling is the size of eQVzz/h, for the isotope's tabulated quadrupole moment Q (Stone, IAEA, INDC(NDS)-0833, 2021). A site's number counts its element's sites in the structure's order.", "The remaining notes are on the crystal's structure and ground state.", "The gap in r²SCAN is typically 20 to 30% too narrow, by our tests."], "structure": {"cell": {"a": 8.782, "c": 7.409}, "sites": [["Ga", "4f", "1/3", "2/3", 0.0577], ["Se", "6h", 0.513, 0.0477, 0.25], ["O", "6h", 0.1598, 0.6569, 0.25], ["O", "12i", 0.141, 0.4824, 0.576]], "relaxed_in": "r²SCAN", "starting_structure": "a guess, made by putting other elements into another crystal's structure, and relaxing or resizing it with learned potentials"}, "values": {"sites": {"Ga": {"Vzz_1e21_V_per_m2": -0.56, "asymmetry": 0.0, "Vzz_axis": "along c", "isotope": "69Ga", "quadrupole_coupling_size_MHz": 2.3, "highest_NQR_line_MHz": 1.15}, "Se": {"Vzz_1e21_V_per_m2": -34.9, "asymmetry": 0.07}, "O1": {"Vzz_1e21_V_per_m2": 13.1, "asymmetry": 0.4, "isotope": "17O", "quadrupole_coupling_size_MHz": 8.13, "highest_NQR_line_MHz": 2.37}, "O2": {"Vzz_1e21_V_per_m2": 14.4, "asymmetry": 0.41, "isotope": "17O", "quadrupole_coupling_size_MHz": 8.9, "highest_NQR_line_MHz": 2.59}}}, "ground_state": {"method": "r²SCAN", "program": "dft", "energy_above_hull_meV_per_atom": 0, "magnetic_order": "none"}, "notes_on_the_results": {"notes": ["By Löwdin's projections, Ga's p orbital along the axis of Vzz holds 0.45 electrons, and the two across it 0.42 each on average. These counts move charge from anions to cations, so they compare only between sites with like neighbours, and to about 0.03 electron. In our tests an imbalance of under 0.2 electron followed the gradient poorly."]}, "run_times": {"this_property": ["r²SCAN single point with electric field gradients (28 atoms, 5×5×5 k-mesh): 9 s on 16 vCPUs (AMD EPYC).", "r²SCAN single point (28 atoms, 5×5×5 k-mesh): 16 s on 16 vCPUs (AMD EPYC).", "Together these used 6.7 vCPU-minutes."]}}